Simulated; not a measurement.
{"property": "adsorption energy", "adsorbate": "EtSH", "adsorbate_name": "ethanethiol", "adsorbate_formula": "C2H6S", "surface": "bare CoSi₂(111), ending in a Si–Co–Si trilayer", "series": ["Adsorption of H2S and the thiols, RSH, on bare CoSi₂(111), ending in a Si–Co–Si trilayer, changing the group R", "Adsorption of ethyl compounds, EtX, on bare CoSi₂(111), ending in a Si–Co–Si trilayer, changing the head group X", "Adsorption of EtSH on bare silicides and aluminides, changing the compound"], "definition": "The energy of the slab with one adsorbate, less those of the relaxed clean slab and the free adsorbate, so that a negative one means binding. It has no zero-point, thermal or spin–orbit term.", "method": "Plane-wave PAW DFT, with a dipole correction and Gaussian smearing of 0.2 eV, extrapolated to none. r²SCAN+rVV10 relaxed the slabs at a cutoff of 570 eV with a shifted 3×3 mesh. rev-vdW-DF2 and vdW-DF2 each relaxed the lowest structure and its references again, with no search of its own (so a looser form may be lower in it) and with the slab scaled to its own lattice, at 510 eV (570 for vdW-DF2). The free adsorbate is in a box, at Γ with 0.01 eV of smearing, relaxed from a conformer that the learned potential OrbMol chose. The DFT code's cutoffs are the middle of a smooth edge, and its single points have its search for lower electronic states. The slab's runs have no spin.", "slab": "The slab was cut from the bulk crystal, with 3 Si–Co–Si trilayers. The lowest is held at the bulk's places. Its cell has 54 Si and 27 Co, and one adsorbate on one side, which is 0.91 per nm².", "search": "The learned potential PET-MAD with D3 and another learned potential proposed poses from 240 starts and 48 further moves. DFT took a few steps in 10 trials, and went on to relax 4. The search was for the whole molecule, and didn't look for its reactions, whose products may lie much lower. Starts were put in contact, so a barrier may lie between the gas and a structure here.", "known_errors": "This sort of face wasn't checked against measurements. On others r²SCAN+rVV10 mostly bound small adsorbates too strongly, with mean errors of 23% for atoms, radicals and CO on bare metals, 31% for other molecules there and 41% on bare conducting compounds. Against the RPA on its own structures, on Cu, Ru, Mo and TiN, r²SCAN+rVV10 bound molecules more strongly by 0.42 eV on average (44%, in 38 cases), and atoms and radicals by 0.45 eV (12%, in 17). rev-vdW-DF2 did so by 21% and 13%. In 70 random cases, two searches that were at least as thorough as this one differed by over 0.05 eV in five (by up to 1.2 eV, or about 50%), and in a sixth only one of them found a minimum with the molecule whole. So a lower structure is missed in a few per cent or more. In 25 cases, 1.3 to 2 times the area moved the energy by 0.02 eV on average (1%), and 0.19 at most. On ten metallic faces two more held layers moved CO's and O's energies by 0.06 eV on average (2%), and by 0.13 at most.", "adsorption_energy_eV": {"r²SCAN+rVV10": -1.19, "rev-vdW-DF2": -1.01, "vdW-DF2": -0.41}, "agreement": "The 3 functionals agree on the sign. They span 0.78 eV, or 66% of r²SCAN+rVV10's value.", "log10_of_the_desorption_rate_per_s": {"about": "Only an estimate, which takes the binding energy for the barrier. Its prefactor of 1e16 per second is assumed, and could be off by two or three powers of ten. Each 0.1 eV of error in the energy is about another, and r²SCAN+rVV10 mostly binds too strongly, so the true rate is probably higher, and may lie outside the range. A reaction may come first.", "150 °C": {"r²SCAN+rVV10": 2, "range_over_the_functionals": [2, 11]}, "300 °C": {"r²SCAN+rVV10": 6, "range_over_the_functionals": [6, 12]}}, "in_r²SCAN+rVV10": {"geometry": {"about": "A bond here is a distance within 0.4 Å of the sum of two covalent radii, or 0.3 Å with H.", "binding": "Its S is bonded to 1 Co of the surface.", "bonds_to_the_surface": {"adsorbate S (which had bonds to 1 C and 1 H) to surface Co": {"ang": [2.23], "bond_index_ICOBI": [0.34]}}, "height_of_its_lowest_S_over_the_outermost_Si_ang": 1.92, "its_most_changed_bonds_free_and_adsorbed_ang": {"S–C": [[1.822, 1.843]], "S–H": [[1.343, 1.357]]}, "angles_free_and_adsorbed_deg": {"at its bonded S": [[96.6], [95.3]]}, "largest_move_in_the_slab_but_for_H_ang": {"Co": 0.33}, "shortest_distance_to_its_periodic_images_ang": 8.23}, "parts_of_the_energy_eV": {"straining_the_slab": 0.36, "straining_the_adsorbate": 0.03, "joining_the_two_in_those_shapes": -1.58}, "rVV10's_term_within_the_whole_eV": -0.31, "bader_charges_e": {"net_on_the_adsorbate's_atoms": 0.1, "at_its_closest_bonds_before_and_after": {"adsorbate S (which had bonds to 1 C and 1 H)": [0.0, -0.01], "surface Co": [-1.02, -0.6]}}, "dipole_of_the_free_adsorbate_debye": 1.72, "work_function_clean_and_covered_eV": [5.33, 4.33], "d_band_centre_of_the_clean_site_from_the_fermi_level_eV": {"Co": -1.27}, "other_relaxed_structures": [{"binding": "Its S is bonded to 1 Si of the surface.", "closest_bonds": ["adsorbate S (which had bonds to 1 C and 1 H) to surface Si, 2.31 Å"], "energy_from_the_same_zero_eV": -1.02}], "structure": {"about": "In Å, from the slab's nearest atom, with z along the outward normal.", "cell_ang": [[11.259, 0.0, 0.0], [-5.629, 9.75, 0.0], [0.0, 0.0, 29.0]], "adsorbate": ["C -0.74 1.20 4.51", "C -1.22 0.75 3.15", "S 0.14 -0.09 2.23", "H -1.58 1.61 5.07", "H -0.32 0.37 5.08", "H 0.02 1.97 4.42", "H -2.00 -0.01 3.21", "H -1.59 1.58 2.54", "H 1.09 0.82 2.56"], "nearest_atoms_of_the_slab": ["Co 0.00 0.00 0.00", "Si 0.01 2.28 0.28", "Si 1.99 -1.15 0.29", "Si -1.97 -1.14 0.30", "Si -3.77 2.18 0.31", "Co -1.87 3.24 -0.33", "Si -1.85 1.07 -1.08", "Si 1.86 1.07 -1.09", "Si 3.78 2.17 0.32", "Co 1.89 3.25 -0.33"]}}, "as_the_other_functionals_relaxed_it": {"rev-vdW-DF2": {"lattice_longer_by_percent": 0.8, "bond_from_its_S_to_Co_ang": 2.25}, "vdW-DF2": {"lattice_longer_by_percent": 3.1, "bond_from_its_S_to_Co_ang": 2.39}}, "orbital_levels_from_the_vacuum_eV": {"about": "An empty level within 1.2 eV of the vacuum is left out.", "r²SCAN+rVV10": {"free_adsorbate": {"highest_filled": -5.78}}}, "runs_below": "They are those on the slab with its adsorbate, and any that ran out of memory. The references' had like inputs, and are left out with their warnings. The first steps were stopped after six on purpose, which the DFT code can call a failure.", "run_times": ["relaxations with a learned potential, and not DFT (90 atoms): 19 s on one shared H100.", "search for poses with the learned potential PET-MAD-S 1.6.0 and D3 (90 atoms): 1,281 s on 16 vCPUs (AMD EPYC).", "r²SCAN+rVV10 first steps from several poses in the DFT code, 3 runs (90 atoms): 676 to 3,910 s each on 8 vCPUs (AMD EPYC, Intel Xeon).", "r²SCAN+rVV10 relaxation, 3 runs (90 atoms): 110 to 2,313 s each on 8 vCPUs (AMD EPYC, Intel Xeon).", "r²SCAN+rVV10 single point, 4 runs (90 atoms): 388 to 792 s each on 8 vCPUs (Intel Xeon).", "rev-vdW-DF2 relaxation (90 atoms): 279 s on 8 vCPUs (AMD EPYC).", "rev-vdW-DF2 single point (90 atoms): 94 s on 8 vCPUs (AMD EPYC).", "vdW-DF2 relaxation (90 atoms): 1,527 s on 8 vCPUs (Intel Xeon).", "vdW-DF2 single point (90 atoms): 103 s on 8 vCPUs (AMD EPYC)."]}